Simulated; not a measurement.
{"formula": "AgSbF6", "space_group": "P-31c", "property": "electric field gradients and quadrupole couplings", "method": {"name": "r²SCAN", "program": "dft", "known_error": "In our tests on 74 crystals, 83 quadrupole couplings of various elements lay typically 10% from the measured ones, and within 25% four times in five, though small ones can be far off."}, "notes": ["The gradients are for atoms at rest. Vzz is the tensor's principal value of largest size. A coupling is the size of eQVzz/h, for the isotope's tabulated quadrupole moment Q (Stone, IAEA, INDC(NDS)-0833, 2021).", "Spin–orbit coupling is left out, which can move the gradients at and beside Sb. In our tests it moved some heavy elements' by next to nothing, and Bi's in Bi₂Se₃ by over half.", "The remaining notes are on the crystal's structure and ground state.", "r²SCAN puts Cu's and Ag's filled d levels too high, so such a compound's gap is typically 1 to 2 eV too narrow, and can close."], "values": {"sites": {"Ag": {"Vzz_1e21_V_per_m2": -2.28, "asymmetry": 0.0}, "Sb": {"Vzz_1e21_V_per_m2": -1.01, "asymmetry": 0.0, "Vzz_axis": "along c", "isotope": "121Sb", "quadrupole_coupling_size_MHz": 13.3, "highest_NQR_line_MHz": 3.98}, "F": {"Vzz_1e21_V_per_m2": 15.9, "asymmetry": 0.09}}}, "structure": {"cell": {"a": 5.267, "c": 10.605}, "sites": [["Ag", "2c", "1/3", "2/3", 0.25], ["Sb", "2b", 0, 0, 0], ["F", "12i", -0.0073, 0.2892, 0.1044]], "relaxed_in": "r²SCAN", "starting_structure": "a calculated one from the Alexandria database"}, "ground_state": {"method": "r²SCAN", "program": "dft", "energy_above_hull_meV_per_atom": 0, "magnetic_order": "none"}, "notes_on_the_results": {"notes": ["By Löwdin's projections, Sb's p orbital along the axis of Vzz holds 0.49 electrons, and the two across it 0.48 each on average. These counts move charge from anions to cations, so they compare only between sites with like neighbours, and to about 0.03 electron. In our tests an imbalance of under 0.2 electron followed the gradient poorly."]}, "run_times": {"this_property": ["r²SCAN single point with electric field gradients (16 atoms, 196 k-points): 27 s on 4 vCPUs (Intel Xeon).", "r²SCAN single point (16 atoms, 196 k-points): 35 s on 4 vCPUs (Intel Xeon).", "Together these used 4.1 vCPU-minutes."]}}